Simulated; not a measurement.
{"what": "the Ga 2p XPS line, atom by atom", "series": ["the Ga 2p line in this stack, by the atom's bonds and depth, with typical atoms of the commonest and the most unlike bondings", "the Ga 2p line of Ga in each bonding at an interface, from that of the GaAs there, by the stack"], "stack": "Al₂O₃ on Ga-terminated GaAs(001)", "model": "The clean cell has 257 atoms and is 11.3 × 11.3 Å in the plane. It repeats 18 Å of GaAs and 13 Å of amorphous Al₂O₃, with no vacuum. The cell is a periodic stack of 18 Å of GaAs(001), at its own r²SCAN lattice in the plane, and 13 Å of amorphous Al₂O₃, of about 3.2 g/cm³. The channel's two faces have 31 Ga–O and 2 Ga–H bonds. The film has just enough oxygen to close every shell. The learned potentials NEP89 and PET-MAD melted the film and cooled it over about 140 ps, with restraints that kept the faces' chosen bonds, the layers and a small dipole, and kept it from crystallising. It was chosen from several such quenches for a clean gap and a weak field in the channel, in r²SCAN. r²SCAN made and undid 24 defects in it, to let it settle, and relaxed its atoms and its period. A real interface has many local structures, and this is only one model.", "method": "XPS binding energies by ΔSCF in VASP 6.6.1, with plane waves to 420 eV and PAW potentials, in the screened hybrid HSE06, the meta-GGA r²SCAN and the GGA PBEsol, each self-consistent. A binding energy is the total energy with one core electron taken from one atom, less the ground state's, with the atoms held. The valence electrons relax about the hole. The hole is spherical and has no spin, and the other core electrons are frozen, so there are no multiplets, spin–orbit splittings, satellites or widths. The structures were relaxed beforehand in our DFT code's HSE06. The runs have the one k-point (¼, ¼, ¼). The electron leaves the cell, and the hole's periodic images are removed by this study's own solution of Komsa and Pasquarello's model, with the layers' calculated optical permittivities. That leaves a lone hole at its nearest interface, with the thick layer on each side going on for ever, and with any layer of under 8.5 Å between them as it is. No layer has free carriers. The PAW files are Al_GW, As_GW, Ga_d, H and O. VASP's warning from BRMIX comes once, as a charged cell's run starts from neutral atoms' densities, and is harmless there. Where mixing didn't settle, a run went on by direct minimisation, and any error from FEXCP is that first try's.", "known_errors": "Against measurements, this study's HSE06 values (r²SCAN's at metals) were off on average by 0.32 eV (28.4%) in 55 shifts of atoms at interfaces or defects (with the right sign in 50 of the 51 of 0.3 eV or more), 0.33 eV (12.1%) in 16 shifts between layers (with the right sign in 16 of the 16 of 0.3 eV or more) and 0.42 eV (42% of a typical shift of 1 eV) in 38 lines counted from another element's or from a metal's Fermi level. Our marks are 25% with nine right signs in ten for each of the first two groups, and 0.5 eV for the third. By those, the first misses. Without GeO₂'s values, whose miss led us to change Ge's PAW file, the first group was 0.29 eV (26.6%) off, and the first misses. 49 more measured values have no calculated one. A measured peak's assignment to a bonding is itself often inferred, and some were measured on another shell, as Ga's and Ge's 3d. Of the shifts in the first two groups, Ga's 6 were 0.39 eV (55%) off, too small. As a test of the frozen core, HSE06's shifts between gas molecules were set against all-electron ΔSCF in PySCF: Ga 2p was, on average over 2 shifts, 0.08 eV (5%) too large. In r²SCAN, a cell of twice the area moved six shifts in three clean stacks by up to 0.04 eV (4% of a shift of 1 eV), and a 4 × 4 mesh of k-points by up to 0.01. A shift between two layers includes this model's interface dipole. Its error can only be judged from the band offsets, which have the functional's own error too. In our DFT code's HSE06 its barrier for holes from GaAs into amorphous Al₂O₃, as a mean over its interfaces, is 0.04 eV (1%) under the median of 3 laboratories' measurements, which span 0.7 eV.", "conventions": "A shift is positive where the binding energy is higher, and counts from a layer's mean line in the clean stack: Ga 2p from that of the GaAs. A mean line is that of the layer's regular inner atoms, with their mean initial state and the mean screening of up to three of them. A shift's initial-state part is that of the core's Kohn–Sham level in the ground state, and its final-state part is the rest, which comes from how the hole is screened. Each binding energy is calculated as a difference from the same line in a gas. A shift uses no measured value. The valence edge of GaAs is its bulk's, at the layer's middle in the clean stack, in each functional's own bands, and a crystal's includes spin–orbit coupling. Its distance from this cell's last filled level is our DFT code's, with r²SCAN's for PBEsol. A measurement from the Fermi level is higher by that level's height over the edge. An IAO charge is an atom's charge in our DFT code's intrinsic atomic orbitals, in HSE06, without the hole. Atoms keep their numbers in the clean stack. A depth counts from the plane that divides two layers, which an interface's own atoms can lie on either side of. Interface 1 is the upper cation-terminated (001) face of GaAs under Al₂O₃. Interface 2 is the lower cation-terminated (001) face of GaAs under Al₂O₃.", "mean_lines": [{"line": "Ga 2p", "layer": "GaAs", "inner_atoms": 40, "of_which_a_hole_counts_in_the_mean": 1, "shift_eV": "the zero", "Ga 2p binding energy from the valence edge of GaAs, less that of gaseous GaCl₃ from the vacuum, eV": {"HSE06": -9.63, "r²SCAN": -9.4, "PBEsol": -9.11}, "standard_deviation_of_their_initial_state_shifts_in_PBEsol_eV": 0.05, "slope_of_the_layer's_initial_state_shifts_along_z_in_PBEsol_eV_per_nm": -0.04, "part of the line that is screening by the other layers, in the continuum model, eV": 0.02}], "atoms_with_a_hole": [{"atom": "Ga103", "place": "0.8 Å into the GaAs from interface 1", "bonds_angstrom": {"H115": 1.577, "O106": 1.926, "As92": 2.414, "As93": 2.439}, "iao_charge": 0.43, "Ga 2p shift, eV": {"HSE06": -0.1, "r²SCAN": -0.08, "PBEsol": -0.11}, "parts_of_PBEsol's_shift_eV": {"initial_state": -0.5, "final_state": 0.39}}, {"atom": "Ga99", "place": "0.5 Å into the GaAs from interface 1", "bonds_angstrom": {"O111": 1.849, "O107": 1.945, "As89": 2.465, "As96": 2.482}, "iao_charge": 0.68, "Ga 2p shift, eV": {"HSE06": 0.43, "r²SCAN": 0.38, "PBEsol": 0.32}, "parts_of_PBEsol's_shift_eV": {"initial_state": -0.31, "final_state": 0.63}}, {"atom": "Ga100", "place": "0.1 Å into the GaAs from interface 1", "bonds_angstrom": {"O112": 1.933, "O107": 1.974, "O222": 2.093, "As91": 2.584, "As92": 2.642}, "iao_charge": 0.82, "Ga 2p shift, eV": {"HSE06": 0.6, "r²SCAN": 0.49, "PBEsol": 0.4}, "parts_of_PBEsol's_shift_eV": {"initial_state": -0.39, "final_state": 0.79}}, {"atom": "Ga50", "place": "9.0 Å into the GaAs from interface 2", "bonds_angstrom": {"As58": 2.451, "As44": 2.451, "As59": 2.462, "As41": 2.466}, "iao_charge": 0.08, "Ga 2p shift, eV": {"HSE06": 0.01, "r²SCAN": 0.01, "PBEsol": 0.01}, "parts_of_PBEsol's_shift_eV": {"initial_state": 0.01, "final_state": 0.0}}], "agreement_of_the_functionals_on_those_shifts": {"margin": 0.1, "all methods": {"on_each_atom's_sign": {"agree": 2, "disagree": 0, "too_close_to_tell": 2}, "on_each_pair's_order": {"agree": 4, "disagree": 0, "too_close_to_tell": 2}}, "r²SCAN against HSE06": {"on_each_atom's_sign": {"agree": 2, "disagree": 0, "too_close_to_tell": 2}, "on_each_pair's_order": {"agree": 5, "disagree": 0, "too_close_to_tell": 1}, "mean_difference": -0.035, "mean_absolute_difference_as_percent_of_the_mean_size": 15.8, "mean_absolute_difference_in_changes_between_atoms_as_percent_of_their_mean_size": 17.5}, "PBEsol against HSE06": {"on_each_atom's_sign": {"agree": 2, "disagree": 0, "too_close_to_tell": 2}, "on_each_pair's_order": {"agree": 5, "disagree": 0, "too_close_to_tell": 1}, "mean_difference": -0.08, "mean_absolute_difference_as_percent_of_the_mean_size": 28.1, "mean_absolute_difference_in_changes_between_atoms_as_percent_of_their_mean_size": 27.8}}, "PBEsol's initial-state shifts of all the Ga atoms, with no hole": [{"layer": "GaAs", "bonded_to": "four As", "atoms": 40, "mean_eV": 0.0, "range_eV": [-0.12, 0.11]}, {"layer": "GaAs", "bonded_to": "two As, one H and one O", "atoms": 2, "mean_eV": -0.46, "range_eV": [-0.5, -0.42]}, {"layer": "GaAs", "bonded_to": "two As and two O", "atoms": 13, "mean_eV": -0.35, "range_eV": [-0.84, -0.05]}, {"layer": "GaAs", "bonded_to": "three O and two As", "atoms": 1, "mean_eV": -0.39}], "median minutes for one hole on 32 CPUs, with each functional starting from the last one's orbitals": {"PBEsol": 7.3, "r²SCAN": 8.1, "HSE06": 50.2}, "run_times": ["single points of the ground state in VASP, in PBEsol, then r²SCAN, then HSE06 (257 atoms): 5,069 s on 32 vCPUs (AMD EPYC).", "single points with a core hole in VASP, in PBEsol, then r²SCAN, then HSE06, 4 runs (257 atoms): 2,852 to 4,413 s each on 32 vCPUs (AMD EPYC)."]}